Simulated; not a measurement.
{"formula": "Ti3Pd4Sb4", "space_group": "Pm", "property": "band gap", "method": {"name": "HSE06, without phonons or spin–orbit coupling", "program": "dft", "known_error": "In our tests HSE06 closed several narrow gaps, of up to 0.3 eV, and an optical one of 0.75 eV. A zero can also be false where the real crystal has a lower symmetry."}, "notes": ["The run keeps the crystal's symmetry, so it could miss a gap that needs orbitals or charges to order."], "caution": "The crystal's structure or ground state is in some doubt; see the notes after the results.", "structure": {"cell": {"a": 6.597, "b": 4.119, "c": 7.875, "beta": 90.61}, "sites": [["Ti", "1a", 0, 0, 0], ["Ti", "1a", 0.4866, 0, 0.0949], ["Ti", "1b", 0.5748, 0.5, 0.4999], ["Pd", "1a", 0.4141, 0, 0.7353], ["Pd", "1a", 0.8888, 0, 0.3611], ["Pd", "1b", 0.1835, 0.5, 0.2286], ["Pd", "1b", 0.6659, 0.5, 0.8588], ["Sb", "1a", 0.2947, 0, 0.4164], ["Sb", "1a", 0.8232, 0, 0.6844], ["Sb", "1b", 0.2547, 0.5, 0.8986], ["Sb", "1b", 0.7687, 0.5, 0.1798]], "relaxed_in": "r²SCAN", "starting_structure": "a calculated one from the Open Quantum Materials Database"}, "values": {"band_gap_eV": 0.0, "sizes_of_the_largest_moments_within_atomic_spheres_μB": {"Ti": 0.76}}, "ground_state": {"method": "r²SCAN", "program": "dft", "energy_above_hull_meV_per_atom": 98, "band_gap_eV": 0.0, "band_gap_with_spin_orbit_eV": 0.0, "magnetic_order": "antiferromagnetic", "kind_of_order_is_decided_in_this_method": false}, "notes_on_the_results": {"notes": ["The remaining notes are on the crystal's structure and ground state.", "The crystal lies 98 meV per atom above another structure of this formula, one from OQMD in space group I-42m.", "The magnetic order is undecided, since the lowest states are too close to rank with confidence. Only some starts reach its moments, and DFT often gives such a metal moments that the real one lacks, so this one's may not be real."]}, "run_times": {"this_property": ["HSE06 single point with band energies (22 atoms, 36 k-points, bands at 11 k-points, spin-polarised): 3.4 min on 32 vCPUs (AMD EPYC).", "HSE06 single point (22 atoms, 36 k-points, spin-polarised): 2.2 min on 32 vCPUs (AMD EPYC).", "Together these used 3.0 vCPU-hours."]}}